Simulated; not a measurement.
{"what": "The passage of one Mg atom through monolayer 1T-PtSe₂ with one Pt vacancy.", "series": ["Metals through monolayer 1T-PtSe₂ with one Pt vacancy (the metal changes)", "Mg through openings in monolayer 1T-PtSe₂ (the opening changes)", "Mg through sheets with one metal vacancy (the sheet changes)"], "method": "Plane-wave PAW DFT in our DFT code, with a smooth cutoff about 570 eV, Gaussian smearing of 0.01 eV, a dipole correction and a search for lower electronic states at each minimum and top. Structures, and every value that names no other method, are from r²SCAN+rVV10 on Γ alone, at its own lattice constant. The values of HSE06+rVV10, rev-vdW-DF2, RPBE are single points at those structures, and not their own minima or saddles. HSE06's rVV10 has our DFT code's own fitted damping. RPBE has no dispersion. Each value under energies includes the change that r²SCAN+rVV10 gave on a Γ-centred 3×3 k-mesh. The periodic cell is neutral, with one guest, and the sheet free-standing, with no substrate, metal film or field. Energies are static, with no zero-point or thermal terms, and with collinear spin and no spin–orbit coupling.", "search": "The learned potential PET-MAD-S 1.6 proposed the structures: it dropped the atom on up to ten spots of each face (or of one, where they're alike) and put it at 16 random places in the sheet, all within 2.7 Å of the defect's middle, and relaxed 3 ways through, of which 1 had its minima relaxed in DFT. The minima and tops given here were then relaxed in r²SCAN+rVV10, with every atom free and the cell fixed, the tops by a climbing elastic band. The atom was also dropped into the widest channel, and straight over the potential's best landing, in r²SCAN+rVV10 itself. The path is the lowest over all those hops, which may be joined through copies by symmetry. Hops that looked far lower than the highest weren't climbed. No path was tried on which the atom stays behind in place of one of the sheet's, so a lower route may exist. In the empty opening one Se has moved into the Pt site. If no minimum had that Se back and the guest on that site, one was started so.", "lab_check": "The barriers are unchecked, as we found no measured one for a metal's passage through a known opening. Against related measurements, mostly on supported sheets or bulk crystals, r²SCAN+rVV10 missed two of our marks. Taking a top under the free atom's energy plus 0.3 eV as passable, it gave 4 of 5 reported outcomes (3 of them inferred with DFT's help), but not the only one that was blocked, Au at bilayer silica. For K on graphene it gave a binding 46% (0.46 eV) stronger, and a height just over 7% lower, than those on graphite, against marks of 25% and 7%. It met our marks on 6 bond lengths in graphene's holes (1.2% off on average; 4 are EXAFS fits of N-doped carbon powders) and on adatoms' sites and magnetism (5 of 6 right, but not Co's site).", "known_errors": "The search can miss a lower path or minimum. A second one, with other random starts and twice the effort, moved 5 of 58 random cases' barriers by over 0.1 eV: one down by 0.4 eV (53%), and four up by 8 to 14%. Another learned potential led DFT to a barrier over 0.1 eV lower in 2 of 27 (by 4 to 5%), and to such a deeper minimum in 1 of 28 (by 7% of its binding). Cells about twice as large moved 10 barriers by 0.05 eV on average (1.5% of their mean, but 45% of the smallest), and their binding energies by up to 7%, though the cases that depend most on the k-mesh weren't among them. In 4 cases VASP, on the same structures, differed by up to 0.02 eV in the barrier (at most 8%) and up to 0.13 eV in the binding energy (29% of that one).", "definitions": "A minimum counts if the guest has pulled none of the sheet's atoms from its place and lies within 3.5 Å of the defect's axis, or else only where no other was found. A landing is the lowest such one that an atom dropped from that side relaxed into, which can lie within the sheet, or at which the proposed paths stopped at over 1.8 Å from the middle on that side, if the way from there has the same top. A barrier is the path's top over that landing, so it leaves out the energy to get away again afterwards. The binding energy is the free atom's and the empty sheet's, less that of the deepest minimum that counts, which needn't lie on the path. A height is over the sheet's middle plane, as that lies about the atom. The solid metal is hcp Mg. Here the atoms also count as in their places if all are within 1 Å of their sites in the perfect lattice, though moves and changed bonds count from the rebuilt empty opening.", "doubts": ["Some of these results are doubtful; see the notes after them."], "empty_sheet": {"cell": "Se32Pt15", "unstrained_lattice_constant_A": 3.684, "faces_are_alike": false, "widest_straight_channel_radius_to_the_nuclei_A": 1.81, "cell_moment_muB": {"r²SCAN+rVV10": 0.0, "HSE06+rVV10": 0.0, "rev-vdW-DF2": 0.0, "RPBE": 0.0}, "highest_filled_and_lowest_empty_level_from_the_upper_vacuum_eV": {"r²SCAN+rVV10": [-5.44, -4.6], "HSE06+rVV10": [-5.63, -4.49]}, "about": "This is the lowest form that was found from starts near the plain cut. One whose atoms have hopped to other sites could be lower.", "largest_move_as_the_opening_relaxed_A": 2.25, "rebuilt": "Its lowest form that was found, which is used here, has moved one Se from a height of -1.3 to -0.2 Å."}, "free_atom_moment_muB": {"r²SCAN+rVV10": 0.0, "HSE06+rVV10": 0.0, "rev-vdW-DF2": 0.0, "RPBE": 0.0}, "outcome": "A trap lies on the path, out of which the atom has to climb about 2.9 eV in r²SCAN+rVV10, more than the barrier from above. On the way from below the atom meets a trap, out of which it has to climb about 3.4 eV in r²SCAN+rVV10, more than the barrier from that side. A negative barrier means that those single points put the top's structure under the landing's, so that they show no barrier at that structure. In r²SCAN+rVV10 the opening holds the atom 4.2 eV more tightly than the perfect sheet does, so getting away costs more than passing.", "energies": {"barrier_from_above_eV": {"r²SCAN+rVV10": -0.16, "HSE06+rVV10": -0.18, "rev-vdW-DF2": -0.13, "RPBE": -0.12}, "binding_energy_eV": {"r²SCAN+rVV10": 5.15, "HSE06+rVV10": 4.92, "rev-vdW-DF2": 4.3, "RPBE": 4.03}, "top_over_the_free_atom_eV": {"r²SCAN+rVV10": -1.31, "HSE06+rVV10": -1.18, "rev-vdW-DF2": -1.02, "RPBE": -0.65}, "top_over_the_deepest_minimum_eV": {"r²SCAN+rVV10": 3.84, "HSE06+rVV10": 3.74, "rev-vdW-DF2": 3.28, "RPBE": 3.38}, "deepest_minimum_over_the_solid_metal_eV": {"r²SCAN+rVV10": -3.34}, "top_over_the_solid_metal_eV": {"r²SCAN+rVV10": 0.51}, "deepest_minimum_over_an_adatom_on_the_perfect_sheet_eV": {"r²SCAN+rVV10": -4.17, "HSE06+rVV10": -4.11, "rev-vdW-DF2": -3.58, "RPBE": -3.69}, "top_over_an_adatom_on_the_perfect_sheet_eV": {"r²SCAN+rVV10": -0.33, "HSE06+rVV10": -0.37, "rev-vdW-DF2": -0.3, "RPBE": -0.32}}, "landing_from_above": {"height_A": 2.74, "nearest_neighbours_A": {"Se": [2.56, 2.56, 2.56]}, "guest_hirshfeld_moment_muB": 0.0, "guest_bader_charge_e": 1.35, "largest_move_of_a_sheet_atom_A": 0.16, "cell_moment_muB": {"r²SCAN+rVV10": 0.0, "HSE06+rVV10": 0.0, "rev-vdW-DF2": 0.0, "RPBE": 0.0}, "about_the_moments": "On the finer k-mesh r²SCAN+rVV10 gives the cell 0.44 μB, so these moments, and the splitting of any levels, come partly from the coarser one.", "highest_filled_and_lowest_empty_level_from_the_upper_vacuum_eV": {"r²SCAN+rVV10": [-4.64, -4.23], "HSE06+rVV10": [-4.78, -4.14]}}, "landing_from_below": {"height_A": -1.31, "nearest_neighbours_A": {"Pt": [2.51, 2.51], "Se": [2.55]}, "guest_hirshfeld_moment_muB": 0.04, "guest_bader_charge_e": 1.55, "largest_move_of_a_sheet_atom_A": 0.41, "cell_moment_muB": {"r²SCAN+rVV10": 2.0, "HSE06+rVV10": 2.0, "rev-vdW-DF2": 2.0, "RPBE": 2.0}, "highest_filled_and_lowest_empty_level_from_the_upper_vacuum_eV": {"r²SCAN+rVV10": [-5.49, -5.0], "HSE06+rVV10": [-5.81, -4.91]}}, "deepest_minimum": {"height_A": -0.0, "nearest_neighbours_A": {"Se": [2.72, 2.72, 2.72, 2.72, 2.72, 2.72]}, "guest_hirshfeld_moment_muB": 0.06, "guest_bader_charge_e": 1.65, "sheet_bonds_opened": ["Se–Se from 2.60 to 3.71 Å", "Se–Se from 2.61 to 5.45 Å", "Se–Se from 2.68 to 3.98 Å", "Se–Se from 2.68 to 3.98 Å", "Se–Se from 2.60 to 3.71 Å"], "sheet_bonds_made": ["Pt–Se from 3.55 to 2.50 Å", "Pt–Se from 3.55 to 2.50 Å"], "largest_move_of_a_sheet_atom_A": 2.47, "cell_moment_muB": {"r²SCAN+rVV10": 2.0, "HSE06+rVV10": 2.0, "rev-vdW-DF2": 2.0, "RPBE": 2.0}, "highest_filled_and_lowest_empty_level_from_the_upper_vacuum_eV": {"r²SCAN+rVV10": [-5.84, -5.61], "HSE06+rVV10": [-6.09, -5.62]}}, "top_of_the_path": {"height_A": 2.67, "nearest_neighbours_A": {"Se": [2.53, 2.53, 2.56]}, "guest_hirshfeld_moment_muB": 0.07, "guest_bader_charge_e": 1.39, "largest_move_of_a_sheet_atom_A": 0.21, "cell_moment_muB": {"r²SCAN+rVV10": 0.0, "HSE06+rVV10": 0.0, "rev-vdW-DF2": 0.0, "RPBE": 0.0}, "about_the_moments": "On the finer k-mesh r²SCAN+rVV10 gives the cell 0.44 μB, so these moments, and the splitting of any levels, come partly from the coarser one.", "highest_filled_and_lowest_empty_level_from_the_upper_vacuum_eV": {"r²SCAN+rVV10": [-4.59, -4.46], "HSE06+rVV10": [-4.83, -4.42]}, "energy_of_bending_the_sheet_alone_eV": 0.43}, "path": {"about": "From above to below, in r²SCAN+rVV10, without the finer mesh. Energies count from the landing from above, and the images' include the smearing's entropy.", "steps": [{"minimum_eV": 0.0, "height_A": 2.74, "nearest_neighbours_A": {"Se": [2.56, 2.56, 2.56]}}, {"hop": "climbed", "top_eV": 0.03, "images_height_A": [2.74, 2.67, 2.17, 1.65, 1.85, 1.86, 0.91, 0.59, -0.0], "images_eV": [0.0, 0.03, -0.57, -1.4, -2.24, -2.55, -2.37, -3.19, -3.39], "images_cell_moment_muB": [0.0, 0.0, 0.0, 0.0, 0.0, 0.0, 2.0, 2.0, 2.0], "its_dips_relaxed": [{"minimum_eV": -2.59, "height_A": 1.92, "nearest_neighbours_A": {"Se": [2.52, 2.52, 2.56, 2.59]}}]}, {"minimum_eV": -3.39, "height_A": -0.0, "nearest_neighbours_A": {"Se": [2.72, 2.72, 2.72, 2.72, 2.72, 2.72]}}, {"hop": "climbed", "top_eV": -2.3, "images_height_A": [-0.0, 0.31, 0.4, 0.62, 1.32, 1.92], "images_eV": [-3.39, -3.31, -2.74, -2.5, -2.3, -2.59], "images_cell_moment_muB": [2.0, 2.0, 0.0, 0.0, 0.0, 0.0]}, {"minimum_eV": -2.59, "height_A": 1.92, "nearest_neighbours_A": {"Se": [2.52, 2.52, 2.56, 2.59]}}, {"hop": "climbed", "top_eV": -0.47, "images_height_A": [1.92, 0.72, 0.55, 0.67, 0.32, -0.16, -0.61, -0.96, -1.34], "images_eV": [-2.59, -2.45, -2.07, -1.52, -0.62, -0.47, -0.54, -0.75, -1.01], "images_cell_moment_muB": [0.0, 0.0, 0.0, 0.0, 0.0, 0.0, 0.0, 2.0, 2.0]}, {"minimum_eV": -1.0, "height_A": -1.31, "nearest_neighbours_A": {"Pt": [2.51, 2.51], "Se": [2.55]}}], "crosses_this_far_from_the_axis_A": 0.0}, "structures": {"about": "Cartesian positions in Å, from r²SCAN+rVV10, of the guest and of 24 of the sheet's atoms about its way.", "cell": [[14.737, 0.0, 0.0], [-7.368, 12.763, 0.0], [0.0, 0.0, 17.0]], "empty": ["Se 1.89 -1.15 1.36", "Se 0.00 -0.21 -0.15", "Pt -1.84 3.14 -0.05", "Se 0.00 2.02 1.21", "Se -1.96 1.08 -1.46", "Pt 1.82 -3.24 0.06", "Se 3.75 -4.32 1.33", "Se 1.82 -5.30 -1.30", "Pt 3.67 -0.04 -0.03", "Se 5.50 -1.11 1.29", "Se 3.62 -2.17 -1.35", "Pt 1.84 3.14 -0.05", "Se 3.67 2.09 1.30", "Se 1.96 1.08 -1.46", "Se 0.00 4.22 -1.39", "Se -3.75 -4.32 1.33", "Pt -3.67 -0.04 -0.03", "Se -1.89 -1.15 1.36", "Se -3.62 -2.17 -1.35", "Se -3.67 2.09 1.30", "Pt 0.00 -6.42 0.01", "Pt -1.82 -3.24 0.06", "Se 0.00 -4.28 1.34", "Se -1.82 -5.30 -1.30"], "landing_from_above": ["Mg 0.00 -2.17 2.83", "Se 1.94 -1.15 1.51", "Se 0.00 -0.13 -0.11", "Pt -1.84 3.14 -0.06", "Se 0.00 2.05 1.24", "Se -1.89 1.04 -1.44", "Pt 1.82 -3.24 0.17", "Se 3.79 -4.34 1.36", "Se 1.82 -5.26 -1.27", "Pt 3.70 -0.03 -0.08", "Se 5.51 -1.08 1.25", "Se 3.56 -2.20 -1.31", "Pt 1.84 3.14 -0.06", "Se 3.69 2.09 1.26", "Se 1.89 1.04 -1.43", "Se 0.00 4.22 -1.40", "Se -3.79 -4.34 1.36", "Pt -3.70 -0.03 -0.08", "Se -1.94 -1.15 1.51", "Se -3.56 -2.20 -1.31", "Se -3.69 2.09 1.26", "Pt 0.00 -6.46 -0.04", "Pt -1.82 -3.24 0.17", "Se 0.00 -4.33 1.47", "Se -1.82 -5.26 -1.27"], "landing_from_below": ["Mg 0.00 -2.30 -1.36", "Se 1.91 -1.21 1.28", "Se 0.00 -0.06 -0.17", "Pt -1.84 3.17 0.00", "Se 0.00 2.36 1.45", "Se -1.94 1.13 -1.44", "Pt 1.91 -3.29 -0.06", "Se 3.87 -4.39 1.43", "Se 1.86 -5.38 -1.36", "Pt 3.68 -0.04 -0.06", "Se 5.50 -1.10 1.28", "Se 3.69 -2.18 -1.39", "Pt 1.84 3.17 0.00", "Se 3.68 2.07 1.30", "Se 1.94 1.13 -1.44", "Se 0.00 4.24 -1.33", "Se -3.87 -4.39 1.43", "Pt -3.68 -0.04 -0.06", "Se -1.91 -1.21 1.28", "Se -3.69 -2.18 -1.39", "Se -3.68 2.07 1.30", "Pt 0.00 -6.44 -0.04", "Pt -1.91 -3.29 -0.06", "Se 0.00 -4.27 1.22", "Se -1.86 -5.38 -1.36"], "deepest_minimum": ["Mg 0.00 0.00 0.00", "Se 1.99 -1.15 1.46", "Se 0.00 -2.30 -1.46", "Pt -1.83 3.18 0.00", "Se 0.00 2.30 1.46", "Se -1.99 1.15 -1.46", "Pt 1.83 -3.18 0.00", "Se 3.68 -4.25 1.34", "Se 1.84 -5.31 -1.34", "Pt 3.67 0.00 0.00", "Se 5.52 -1.06 1.34", "Se 3.68 -2.12 -1.32", "Pt 1.83 3.18 0.00", "Se 3.68 2.12 1.32", "Se 1.99 1.15 -1.46", "Se 0.00 4.25 -1.32", "Se -3.68 -4.25 1.34", "Pt -3.67 0.00 0.00", "Se -1.99 -1.15 1.46", "Se -3.68 -2.12 -1.32", "Se -3.68 2.12 1.32", "Pt 0.00 -6.38 -0.01", "Pt -1.83 -3.18 0.00", "Se 0.00 -4.25 1.32", "Se -1.84 -5.31 -1.34"], "top_of_the_path": ["Mg 0.00 -2.13 2.75", "Se 2.00 -1.20 1.52", "Se 0.00 -0.17 -0.15", "Pt -1.83 3.16 -0.03", "Se 0.00 2.18 1.34", "Se -1.84 1.04 -1.39", "Pt 1.84 -3.26 0.15", "Se 3.79 -4.35 1.35", "Se 1.81 -5.27 -1.29", "Pt 3.68 -0.02 -0.08", "Se 5.51 -1.08 1.23", "Se 3.57 -2.20 -1.32", "Pt 1.83 3.16 -0.03", "Se 3.69 2.09 1.27", "Se 1.84 1.04 -1.39", "Se 0.00 4.23 -1.38", "Se -3.79 -4.35 1.35", "Pt -3.68 -0.02 -0.08", "Se -2.00 -1.20 1.52", "Se -3.57 -2.20 -1.32", "Se -3.69 2.09 1.27", "Pt 0.00 -6.46 -0.04", "Pt -1.84 -3.26 0.15", "Se 0.00 -4.33 1.44", "Se -1.81 -5.27 -1.29"]}, "notes_on_the_results": {"doubts": ["The finer k-mesh moved r²SCAN+rVV10's barrier from 0.03 to -0.16 eV, so it probably depends on the cell's size too. On that mesh the guest leaves a band partly filled, which at this coverage costs an energy that a lone atom wouldn't pay."]}, "run_times": ["relaxation with r²SCAN+rVV10 in our DFT code (3 atoms): 9 s on 8 vCPUs (AMD EPYC).", "starting structures, relaxed by the learned potential PET-MAD-S 1.6 (47 atoms): 36 s on 4 vCPUs (AMD EPYC).", "r²SCAN+rVV10 relaxations in our DFT code, with searches for lower electronic states, 35 runs (47 to 48 atoms): 65 to 1,534 s each on 16 vCPUs (AMD EPYC, Intel Xeon).", "a search for resting places and paths, by the learned potential PET-MAD-S 1.6 (48 atoms): 448 s on 8 vCPUs (AMD EPYC).", "r²SCAN+rVV10 climbing elastic band in our DFT code, with a search for lower electronic states at its top, 3 runs (48 atoms): 2,732 to 8,954 s each on 16 vCPUs (AMD EPYC 9755, Intel Xeon).", "single points in our DFT code, with searches for lower electronic states, by r²SCAN+rVV10, rev-vdW-DF2, RPBE, 6 runs (1 to 48 atoms): 57 to 2,974 s each on 16 vCPUs (AMD EPYC, Intel Xeon).", "HSE06+rVV10 single point in our DFT code, started from r²SCAN+rVV10's, with searches for lower electronic states, 4 runs (48 atoms): 49 to 85 s each on one H100.", "single points in our DFT code, with searches for lower electronic states, by r²SCAN+rVV10 (47 atoms): 195 s on 16 vCPUs (Intel Xeon).", "HSE06+rVV10 single point in our DFT code, started from r²SCAN+rVV10's, with searches for lower electronic states, 2 runs (1 to 47 atoms): 13 to 75 s each on one H200.", "r²SCAN+rVV10 relaxation of the solid metal in our DFT code (2 atoms): 22 s on 8 vCPUs (AMD EPYC)."]}